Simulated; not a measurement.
{"series": "S on As in InAs", "what_changes": "the dopant's concentration, and with it the shape of its ordered array", "about": "These values are gathered from the members' own records, and the series may have further members that aren't given here. A pair of members is compared in the methods that have both. The methods disagree on it if two put it in opposite orders, each by more than any stated margin, and it's otherwise too close to tell if one is within that margin. Signs are counted likewise. A percentage is null where the mean size is within the margin. Agreement between methods doesn't show that they're right.", "quantities": [{"quantity": "free electrons for each dopant, with holes negative", "methods_and_checks": ["Plane-wave PAW calculations in VASP 6.6.1 (our patched build) of ordered supercells with the undoped lattice, on r²SCAN's structures (with rVV10 in a layered host), with no spin–orbit coupling. Our own script unfolds their bands onto the host's."], "members": [{"member": "1.56% of the As sites (2.8×10²⁰ cm⁻³)", "r²SCAN": 1.0, "TASK": 1.0, "LAK": 1.0}, {"member": "3.12% of the As sites (5.6×10²⁰ cm⁻³)", "HSE06": 1.0, "r²SCAN": 1.0, "TASK": 1.0, "LAK": 1.0}, {"member": "3.7% of the As sites (6.6×10²⁰ cm⁻³)", "note": "In HSE06, r²SCAN, TASK and LAK its effect on the Fermi level is uncertain.", "HSE06": 1.0, "r²SCAN": 1.0, "TASK": 1.0, "LAK": 1.0}, {"member": "6.25% of the As sites (1.1×10²¹ cm⁻³)", "HSE06": 1.0, "r²SCAN": 1.0, "TASK": 1.0, "LAK": 1.0}], "agreement": {"margin": 0.15, "all methods": {"on_each_member's_sign": {"agree": 4, "disagree": 0}, "on_each_pair's_order": {"agree": 0, "disagree": 0, "too_close_to_tell": 6}}, "TASK against r²SCAN": {"on_each_member's_sign": {"agree": 4, "disagree": 0}, "on_each_pair's_order": {"agree": 0, "disagree": 0, "too_close_to_tell": 6}, "mean_difference": 0.0, "mean_absolute_difference_as_percent_of_the_mean_size": 0.0, "mean_absolute_difference_in_changes_between_members_as_percent_of_their_mean_size": null}, "LAK against r²SCAN": {"on_each_member's_sign": {"agree": 4, "disagree": 0}, "on_each_pair's_order": {"agree": 0, "disagree": 0, "too_close_to_tell": 6}, "mean_difference": 0.0, "mean_absolute_difference_as_percent_of_the_mean_size": 0.0, "mean_absolute_difference_in_changes_between_members_as_percent_of_their_mean_size": null}, "HSE06 against r²SCAN": {"on_each_member's_sign": {"agree": 3, "disagree": 0}, "on_each_pair's_order": {"agree": 0, "disagree": 0, "too_close_to_tell": 3}, "mean_difference": 0.0, "mean_absolute_difference_as_percent_of_the_mean_size": 0.0, "mean_absolute_difference_in_changes_between_members_as_percent_of_their_mean_size": null}}}, {"quantity": "the change in the gap between the host's band edges, at the undoped lattice, in eV", "methods_and_checks": ["Plane-wave PAW calculations in VASP 6.6.1 (our patched build) of ordered supercells with the undoped lattice, on r²SCAN's structures (with rVV10 in a layered host), with no spin–orbit coupling. Our own script unfolds their bands onto the host's. None of these functionals has the carriers' dynamical screening, which narrows a real doped crystal's gap, and only the hybrid has part of their exchange. The gap's narrowing by carriers missed our check: for Si in β-Ga₂O₃ and Zn in GaAs, HSE06 gave only about 12% of that inferred from measurements, and the meta-GGAs about 5%. For 11 isovalent dopants in tetrahedral hosts and In₂O₃, HSE06's change of gap, with the lattice free, always had the measured sign, and a median error of 0.02 eV, or 18% (15 to 34% in the meta-GGAs). It missed our check on the differences between one host's dopants. The array's shape matters. For 147 dopants in two shapes of cell, scaled to one concentration, r²SCAN's change of gap differed by a median of 0.012 eV (28% of it), and for one in ten by over 0.04 eV, or more than its own size. The edges are the host's own, at Γ and at Γ, and each is the mean of any states that the dopant splits, at one k-point of the cell. Its own states, a split-off one or another valley may lie further into the gap."], "members": [{"member": "1.56% of the As sites (2.8×10²⁰ cm⁻³)", "r²SCAN": -0.023, "TASK": -0.027, "LAK": -0.032}, {"member": "3.12% of the As sites (5.6×10²⁰ cm⁻³)", "HSE06": -0.056, "r²SCAN": -0.029, "TASK": -0.033, "LAK": -0.041}, {"member": "3.7% of the As sites (6.6×10²⁰ cm⁻³)", "note": "In HSE06, r²SCAN, TASK and LAK its effect on the Fermi level is uncertain.", "HSE06": -0.088, "r²SCAN": -0.051, "TASK": -0.057, "LAK": -0.068}, {"member": "6.25% of the As sites (1.1×10²¹ cm⁻³)", "HSE06": -0.085, "r²SCAN": -0.048, "TASK": -0.055, "LAK": -0.067}], "agreement": {"margin": 0.01, "all methods": {"on_each_member's_sign": {"agree": 4, "disagree": 0}, "on_each_pair's_order": {"agree": 4, "disagree": 0, "too_close_to_tell": 2}}, "TASK against r²SCAN": {"on_each_member's_sign": {"agree": 4, "disagree": 0}, "on_each_pair's_order": {"agree": 4, "disagree": 0, "too_close_to_tell": 2}, "mean_difference": -0.00525, "mean_absolute_difference_as_percent_of_the_mean_size": 13.9, "mean_absolute_difference_in_changes_between_members_as_percent_of_their_mean_size": 10.7}, "LAK against r²SCAN": {"on_each_member's_sign": {"agree": 4, "disagree": 0}, "on_each_pair's_order": {"agree": 4, "disagree": 0, "too_close_to_tell": 2}, "mean_difference": -0.0143, "mean_absolute_difference_as_percent_of_the_mean_size": 37.7, "mean_absolute_difference_in_changes_between_members_as_percent_of_their_mean_size": 34.0}, "HSE06 against r²SCAN": {"on_each_member's_sign": {"agree": 3, "disagree": 0}, "on_each_pair's_order": {"agree": 2, "disagree": 0, "too_close_to_tell": 1}, "mean_difference": -0.0337, "mean_absolute_difference_as_percent_of_the_mean_size": 78.9, "mean_absolute_difference_in_changes_between_members_as_percent_of_their_mean_size": 45.5}}}, {"quantity": "the Fermi level's depth into the conduction band, in eV", "methods_and_checks": ["Plane-wave PAW calculations in VASP 6.6.1 (our patched build) of ordered supercells with the undoped lattice, on r²SCAN's structures (with rVV10 in a layered host), with no spin–orbit coupling. Our own script unfolds their bands onto the host's. The rise of the absorption edge, or of the Fermi level over the valence edge, missed our check: for 10 donors in oxides and GaN, HSE06's was always above the measured one, by a median of 0.24 eV, or 82%, and the meta-GGAs' by 0.23 to 0.29 eV. It had the right order in 39 of the 41 pairs of one lab's samples that differ by over 0.05 eV. Between two shapes of cell, for 120 donors and acceptors in r²SCAN, the dopant's effect on the Fermi level differed by a median of 0.006 eV (2% of its depth), and for one in ten by over 0.04 eV (9%). Its effect on the mass differed by under 4% of the mass for nine in ten."], "members": [{"member": "1.56% of the As sites (2.8×10²⁰ cm⁻³)", "r²SCAN": 1.205, "TASK": 1.137, "LAK": 1.08}, {"member": "3.12% of the As sites (5.6×10²⁰ cm⁻³)", "HSE06": 1.402, "r²SCAN": 1.332, "TASK": 1.274, "LAK": 1.207}, {"member": "3.7% of the As sites (6.6×10²⁰ cm⁻³)", "note": "In HSE06, r²SCAN, TASK and LAK its effect on the Fermi level is uncertain.", "HSE06": 1.442, "r²SCAN": 1.37, "TASK": 1.312, "LAK": 1.252}, {"member": "6.25% of the As sites (1.1×10²¹ cm⁻³)", "HSE06": 1.5, "r²SCAN": 1.432, "TASK": 1.373, "LAK": 1.298}], "agreement": {"margin": 0.03, "all methods": {"on_each_member's_sign": {"agree": 4, "disagree": 0}, "on_each_pair's_order": {"agree": 6, "disagree": 0}}, "TASK against r²SCAN": {"on_each_member's_sign": {"agree": 4, "disagree": 0}, "on_each_pair's_order": {"agree": 6, "disagree": 0}, "mean_difference": -0.0608, "mean_absolute_difference_as_percent_of_the_mean_size": 4.6, "mean_absolute_difference_in_changes_between_members_as_percent_of_their_mean_size": 4.3}, "LAK against r²SCAN": {"on_each_member's_sign": {"agree": 4, "disagree": 0}, "on_each_pair's_order": {"agree": 6, "disagree": 0}, "mean_difference": -0.126, "mean_absolute_difference_as_percent_of_the_mean_size": 9.4, "mean_absolute_difference_in_changes_between_members_as_percent_of_their_mean_size": 6.7}, "HSE06 against r²SCAN": {"on_each_member's_sign": {"agree": 3, "disagree": 0}, "on_each_pair's_order": {"agree": 3, "disagree": 0}, "mean_difference": 0.07, "mean_absolute_difference_as_percent_of_the_mean_size": 5.1, "mean_absolute_difference_in_changes_between_members_as_percent_of_their_mean_size": 4.0}}}, {"quantity": "the electrons' optical mass, in free electron masses", "methods_and_checks": ["Plane-wave PAW calculations in VASP 6.6.1 (our patched build) of ordered supercells with the undoped lattice, on r²SCAN's structures (with rVV10 in a layered host), with no spin–orbit coupling. Our own script unfolds their bands onto the host's. The masses missed our check against measured plasma energies: for 10 pairs of host and dopant, HSE06's median error was 32%, and the meta-GGAs' 19 to 34%. In HSE06, Mo in In₂O₃ got no mass, and counts as a miss. P in Ge was within 1%, Sn in In₂O₃ about 10% too light, C in GaAs 45% too heavy, and Nb in SrTiO₃ 65% too light. Two labs' masses for Al in ZnO themselves differ by a factor of 1.8. Between two shapes of cell, for 120 donors and acceptors in r²SCAN, the dopant's effect on the Fermi level differed by a median of 0.006 eV (2% of its depth), and for one in ten by over 0.04 eV (9%). Its effect on the mass differed by under 4% of the mass for nine in ten."], "members": [{"member": "1.56% of the As sites (2.8×10²⁰ cm⁻³)", "r²SCAN": 0.239, "TASK": 0.262, "LAK": 0.25}, {"member": "3.12% of the As sites (5.6×10²⁰ cm⁻³)", "HSE06": 0.234, "r²SCAN": 0.241, "TASK": 0.267, "LAK": 0.257}, {"member": "3.7% of the As sites (6.6×10²⁰ cm⁻³)", "note": "In HSE06, r²SCAN, TASK and LAK its effect on the Fermi level is uncertain.", "HSE06": 0.237, "r²SCAN": 0.244, "TASK": 0.272, "LAK": 0.26}, {"member": "6.25% of the As sites (1.1×10²¹ cm⁻³)", "HSE06": 0.248, "r²SCAN": 0.256, "TASK": 0.272, "LAK": 0.27}], "agreement": {"margin": 0.02, "all methods": {"on_each_member's_sign": {"agree": 4, "disagree": 0}, "on_each_pair's_order": {"agree": 0, "disagree": 0, "too_close_to_tell": 6}}, "TASK against r²SCAN": {"on_each_member's_sign": {"agree": 4, "disagree": 0}, "on_each_pair's_order": {"agree": 0, "disagree": 0, "too_close_to_tell": 6}, "mean_difference": 0.0233, "mean_absolute_difference_as_percent_of_the_mean_size": 9.5, "mean_absolute_difference_in_changes_between_members_as_percent_of_their_mean_size": null}, "LAK against r²SCAN": {"on_each_member's_sign": {"agree": 4, "disagree": 0}, "on_each_pair's_order": {"agree": 0, "disagree": 0, "too_close_to_tell": 6}, "mean_difference": 0.0143, "mean_absolute_difference_as_percent_of_the_mean_size": 5.8, "mean_absolute_difference_in_changes_between_members_as_percent_of_their_mean_size": null}, "HSE06 against r²SCAN": {"on_each_member's_sign": {"agree": 3, "disagree": 0}, "on_each_pair's_order": {"agree": 0, "disagree": 0, "too_close_to_tell": 3}, "mean_difference": -0.00733, "mean_absolute_difference_as_percent_of_the_mean_size": 3.0, "mean_absolute_difference_in_changes_between_members_as_percent_of_their_mean_size": null}}}, {"quantity": "the electrons' optical mass over that of the undoped host's rigid bands with as many, less one, in %", "methods_and_checks": ["Plane-wave PAW calculations in VASP 6.6.1 (our patched build) of ordered supercells with the undoped lattice, on r²SCAN's structures (with rVV10 in a layered host), with no spin–orbit coupling. Our own script unfolds their bands onto the host's. Between two shapes of cell, for 120 donors and acceptors in r²SCAN, the dopant's effect on the Fermi level differed by a median of 0.006 eV (2% of its depth), and for one in ten by over 0.04 eV (9%). Its effect on the mass differed by under 4% of the mass for nine in ten."], "members": [{"member": "1.56% of the As sites (2.8×10²⁰ cm⁻³)", "r²SCAN": 3.0, "TASK": 3.0, "LAK": 4.0}, {"member": "3.12% of the As sites (5.6×10²⁰ cm⁻³)", "HSE06": 2.0, "r²SCAN": 2.0, "TASK": 2.0, "LAK": 3.0}, {"member": "3.7% of the As sites (6.6×10²⁰ cm⁻³)", "note": "In HSE06, r²SCAN, TASK and LAK its effect on the Fermi level is uncertain.", "HSE06": 2.0, "r²SCAN": 3.0, "TASK": 4.0, "LAK": 3.0}, {"member": "6.25% of the As sites (1.1×10²¹ cm⁻³)", "HSE06": 0.0, "r²SCAN": 1.0, "TASK": 1.0, "LAK": 1.0}], "agreement": {"margin": 8.0, "all methods": {"on_each_member's_sign": {"agree": 0, "disagree": 0, "too_close_to_tell": 4}, "on_each_pair's_order": {"agree": 0, "disagree": 0, "too_close_to_tell": 6}}, "TASK against r²SCAN": {"on_each_member's_sign": {"agree": 0, "disagree": 0, "too_close_to_tell": 4}, "on_each_pair's_order": {"agree": 0, "disagree": 0, "too_close_to_tell": 6}, "mean_difference": 0.25, "mean_absolute_difference_as_percent_of_the_mean_size": null, "mean_absolute_difference_in_changes_between_members_as_percent_of_their_mean_size": null}, "LAK against r²SCAN": {"on_each_member's_sign": {"agree": 0, "disagree": 0, "too_close_to_tell": 4}, "on_each_pair's_order": {"agree": 0, "disagree": 0, "too_close_to_tell": 6}, "mean_difference": 0.5, "mean_absolute_difference_as_percent_of_the_mean_size": null, "mean_absolute_difference_in_changes_between_members_as_percent_of_their_mean_size": null}, "HSE06 against r²SCAN": {"on_each_member's_sign": {"agree": 0, "disagree": 0, "too_close_to_tell": 3}, "on_each_pair's_order": {"agree": 0, "disagree": 0, "too_close_to_tell": 3}, "mean_difference": -0.667, "mean_absolute_difference_as_percent_of_the_mean_size": null, "mean_absolute_difference_in_changes_between_members_as_percent_of_their_mean_size": null}}}, {"quantity": "the rise of the vertical absorption edge with electrons, at the undoped lattice, in eV", "methods_and_checks": ["Plane-wave PAW calculations in VASP 6.6.1 (our patched build) of ordered supercells with the undoped lattice, on r²SCAN's structures (with rVV10 in a layered host), with no spin–orbit coupling. Our own script unfolds their bands onto the host's. None of these functionals has the carriers' dynamical screening, which narrows a real doped crystal's gap, and only the hybrid has part of their exchange. The rise of the absorption edge, or of the Fermi level over the valence edge, missed our check: for 10 donors in oxides and GaN, HSE06's was always above the measured one, by a median of 0.24 eV, or 82%, and the meta-GGAs' by 0.23 to 0.29 eV. It had the right order in 39 of the 41 pairs of one lab's samples that differ by over 0.05 eV."], "members": [{"member": "1.56% of the As sites (2.8×10²⁰ cm⁻³)", "r²SCAN": 1.245, "TASK": 1.184, "LAK": 1.113}, {"member": "3.12% of the As sites (5.6×10²⁰ cm⁻³)", "HSE06": 1.432, "r²SCAN": 1.381, "TASK": 1.334, "LAK": 1.246}, {"member": "3.7% of the As sites (6.6×10²⁰ cm⁻³)", "note": "In HSE06, r²SCAN, TASK and LAK its effect on the Fermi level is uncertain.", "HSE06": 1.444, "r²SCAN": 1.402, "TASK": 1.352, "LAK": 1.269}, {"member": "6.25% of the As sites (1.1×10²¹ cm⁻³)", "HSE06": 1.525, "r²SCAN": 1.485, "TASK": 1.436, "LAK": 1.333}], "agreement": {"margin": 0.03, "all methods": {"on_each_member's_sign": {"agree": 4, "disagree": 0}, "on_each_pair's_order": {"agree": 5, "disagree": 0, "too_close_to_tell": 1}}, "TASK against r²SCAN": {"on_each_member's_sign": {"agree": 4, "disagree": 0}, "on_each_pair's_order": {"agree": 5, "disagree": 0, "too_close_to_tell": 1}, "mean_difference": -0.0518, "mean_absolute_difference_as_percent_of_the_mean_size": 3.8, "mean_absolute_difference_in_changes_between_members_as_percent_of_their_mean_size": 5.8}, "LAK against r²SCAN": {"on_each_member's_sign": {"agree": 4, "disagree": 0}, "on_each_pair's_order": {"agree": 5, "disagree": 0, "too_close_to_tell": 1}, "mean_difference": -0.138, "mean_absolute_difference_as_percent_of_the_mean_size": 10.0, "mean_absolute_difference_in_changes_between_members_as_percent_of_their_mean_size": 8.4}, "HSE06 against r²SCAN": {"on_each_member's_sign": {"agree": 3, "disagree": 0}, "on_each_pair's_order": {"agree": 2, "disagree": 0, "too_close_to_tell": 1}, "mean_difference": 0.0443, "mean_absolute_difference_as_percent_of_the_mean_size": 3.1, "mean_absolute_difference_in_changes_between_members_as_percent_of_their_mean_size": 10.6}}}, {"quantity": "the change in the gap once the lattice is free, in eV", "methods_and_checks": ["Plane-wave PAW calculations in VASP 6.6.1 (our patched build) of ordered supercells with the undoped lattice, on r²SCAN's structures (with rVV10 in a layered host), with no spin–orbit coupling. Our own script unfolds their bands onto the host's. None of these functionals has the carriers' dynamical screening, which narrows a real doped crystal's gap, and only the hybrid has part of their exchange. The gap's narrowing by carriers missed our check: for Si in β-Ga₂O₃ and Zn in GaAs, HSE06 gave only about 12% of that inferred from measurements, and the meta-GGAs about 5%. For 11 isovalent dopants in tetrahedral hosts and In₂O₃, HSE06's change of gap, with the lattice free, always had the measured sign, and a median error of 0.02 eV, or 18% (15 to 34% in the meta-GGAs). It missed our check on the differences between one host's dopants. The array's shape matters. For 147 dopants in two shapes of cell, scaled to one concentration, r²SCAN's change of gap differed by a median of 0.012 eV (28% of it), and for one in ten by over 0.04 eV, or more than its own size. The edges are the host's own, at Γ and at Γ, and each is the mean of any states that the dopant splits, at one k-point of the cell. Its own states, a split-off one or another valley may lie further into the gap. To that is added the undoped host's change of gap, in r²SCAN, under the strain that would free the doped cell."], "members": [{"member": "3.12% of the As sites (5.6×10²⁰ cm⁻³)", "HSE06": -0.072, "r²SCAN": -0.045, "TASK": -0.049, "LAK": -0.058}, {"member": "3.7% of the As sites (6.6×10²⁰ cm⁻³)", "note": "In HSE06, r²SCAN, TASK and LAK its effect on the Fermi level is uncertain.", "HSE06": -0.106, "r²SCAN": -0.07, "TASK": -0.076, "LAK": -0.086}, {"member": "6.25% of the As sites (1.1×10²¹ cm⁻³)", "HSE06": -0.115, "r²SCAN": -0.078, "TASK": -0.085, "LAK": -0.097}], "agreement": {"margin": 0.01, "all methods": {"on_each_member's_sign": {"agree": 3, "disagree": 0}, "on_each_pair's_order": {"agree": 2, "disagree": 0, "too_close_to_tell": 1}}, "r²SCAN against HSE06": {"on_each_member's_sign": {"agree": 3, "disagree": 0}, "on_each_pair's_order": {"agree": 2, "disagree": 0, "too_close_to_tell": 1}, "mean_difference": 0.0333, "mean_absolute_difference_as_percent_of_the_mean_size": 34.1, "mean_absolute_difference_in_changes_between_members_as_percent_of_their_mean_size": 23.3}, "TASK against HSE06": {"on_each_member's_sign": {"agree": 3, "disagree": 0}, "on_each_pair's_order": {"agree": 2, "disagree": 0, "too_close_to_tell": 1}, "mean_difference": 0.0277, "mean_absolute_difference_as_percent_of_the_mean_size": 28.3, "mean_absolute_difference_in_changes_between_members_as_percent_of_their_mean_size": 16.3}, "LAK against HSE06": {"on_each_member's_sign": {"agree": 3, "disagree": 0}, "on_each_pair's_order": {"agree": 2, "disagree": 0, "too_close_to_tell": 1}, "mean_difference": 0.0173, "mean_absolute_difference_as_percent_of_the_mean_size": 17.7, "mean_absolute_difference_in_changes_between_members_as_percent_of_their_mean_size": 14.0}}}, {"quantity": "the lattice's mean linear strain over the dopants' density, in Å³", "methods_and_checks": ["r²SCAN in VASP 6.6.1 (our patched build): the stress of an ordered supercell, relaxed at the undoped lattice, over the host's stiffness. Against measured lattices, for 17 dopants in Si, Ge, diamond, GaAs, GaSb and two oxides, the median error in the strain over the dopants' density was 0.25 Å³, or 9%, with every sign right, which passed our check. In those oxides, Nb's in SrTiO₃ was 1% too large, and Sn's in In₂O₃ 37% too small. It has no layered host. "], "members": [{"member": "3.12% of the As sites (5.6×10²⁰ cm⁻³)", "r²SCAN": 1.79}, {"member": "3.7% of the As sites (6.6×10²⁰ cm⁻³)", "note": "In HSE06, r²SCAN, TASK and LAK its effect on the Fermi level is uncertain.", "r²SCAN": 1.67}, {"member": "6.25% of the As sites (1.1×10²¹ cm⁻³)", "r²SCAN": 1.64}]}]}